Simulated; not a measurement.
{"step": "RhCl(CO)2* → RhCl(CO)* + CO*", "covered_by": "B*, 11 in the cell, or 10.3 a nm²", "face": "Rh(211)", "about": "Part of a network of reactions for the thermal atomic layer deposition of Rh on itself. The slab was cut from the crystal at rev-vdW-DF2's lattice (a = 3.811 Å), and is 8.4 Å thick, with its lowest 50% of atoms held. It has (111) terraces three atoms wide, between (100) steps. In rev-vdW-DF2's tests of this slab with Cl, CO and an adatom, a finer k-mesh than the energies' moved an energy of adsorption by up to 0.02 eV (1.3%), a wider cell (where the site was the same) by 0.006 eV (0.4%), and more held layers by 0.03 eV (1.7%), where the percentages are of those energies' mean size. The clean slab has no moment in rev-vdW-DF2, but r²SCAN+rVV10 has a magnetic state that is 2 meV an atom lower, which isn't used.", "method": "Plane-wave PAW DFT in our DFT code. rev-vdW-DF2 made the structures and vibrations, from starts that learned potentials proposed, and r²SCAN+rVV10, optB88-vdW and RPBE are single points on those structures. optB88-vdW is close kin to rev-vdW-DF2, so their agreement shows little. RPBE has no dispersion, so it binds large fragments too weakly, to the slab and to each other. A star marks what is adsorbed. Energies are electronic, with no zero-point energy unless they say so. PET-MAD ran with D3 dispersion. The slab is Rh72, with its lowest 36 atoms held, in a cell of 1.07 nm² by 25 Å, with a dipole correction. Its k-mesh is 2×2 shifted for structures and 3×3 for energies, which are extrapolated from a Gaussian smearing of 0.2 eV. Each energy had a search for lower electronic states. rev-vdW-DF2's also tested for a magnet, and the other methods have spin only where it found one. In a bond or a structure the slab's atoms are marked (s) and the layer's (l), and z is from the slab's highest atom under the layer alone. Atoms count as bonded within 1.22 times the sum of their covalent radii plus 0.1 Å, and hollows of different stacking aren't told apart. Wavenumbers are with the slab held still, so by the reduced mass the stretch of a bond to one of its atoms is too low, by up to about half where that atom is much the lighter. The layer is held still too, so the stretch of a heavy atom's bond to one of its light atoms can be several times too low. The layer serves as the surface. Its atoms stay near their places in the lowest arrangement found in which all touch the slab, and none of the slab's moves by over about 1.8 Å. Each energy is taken against that layer alone. Whatever the equation names is added to the whole layer. Whether such a layer would form, or last at a process's temperature, isn't tested here. Each reactant and product is at its lowest found, in a cell of its own with the whole layer.", "the_layer_alone_in_rev-vdW-DF2": {"copies_by_their_bonds": {"B to 5 Rh": 11}, "copies_under_a_slab_atom": 5, "it_rebuilds_the_face": "It moves atoms of the slab by up to about 1.4 Å."}, "search": "The learned potential PET-MAD began 18 scans and 40 guesses with the bonds half made, and refined the lowest. DFT tried 3 of its lowest paths, and a lower one may exist. Moves between sites are taken to be faster than the step.", "known_errors": ["Against 15 barriers of small molecules on Ru, Rh, Ir and NiAl, derived from measurements (three are those of functionals that match molecular beams, one of them RPBE), the mean absolute error was 0.41 eV (46% of the mean size) in rev-vdW-DF2, 0.50 (55%) in r²SCAN+rVV10, 0.35 (39%) in optB88-vdW and 0.16 (18%) in RPBE. On average rev-vdW-DF2 put the 7 from the gas 0.56 eV (77%) too low, the 5 splittings on the surface 0.29 eV (31%) too low and the 3 recombinations 0.28 eV (22%) too high. In rev-vdW-DF2, 29 differences between them of over 0.2 eV (0.87 on average) were 58% off, and 86% had the right sign. So rev-vdW-DF2 missed our pass mark (0.2 eV and 25%, with differences under 50% off and 85% right in sign). RPBE met it. Trends between faces are barely tested. No measured case had a halogen, a precursor or a large ligand, or was on Mo or a silicide.", "In all 26 whole reactions that were checked against tabulated enthalpies (of metal halides, carbonyls and RuO₄), all four methods put the way from the gaseous precursor to the film too far uphill, by a mean 1.6 to 1.9 eV a molecule (47% to 57% of the mean size). Their spread doesn't show this error, and how it's shared among the steps is unknown.", "That check is of clean faces. Among spectators only two values were checked, water's binding among O on Ru and CO's barrier to burning among O on Rh (with 0.44 of a layer, against the measured 0.5), and the mean absolute error was 0.18 eV (20% of the mean size) in rev-vdW-DF2, 0.33 (37%) in r²SCAN+rVV10, 0.18 (21%) in optB88-vdW and 0.27 (30%) in RPBE. These are too few for a pass.", "A lower arrangement may exist. A fragment that is no step's reactant has seldom had such a start.", "Of 161 random states and tops on covered faces, a search twice as long from another seed found one lower by over 0.1 eV for 29 (18%), by 1.12 eV at most, and only a higher one for 25. It found one for 1 of the 2 that had none.", "In 14 random cases with no spin in the narrower cells, VASP's r²SCAN+rVV10 gave the saddles' heights over their two ends within 0.008 eV of this program's on average (1.0% of their mean size), and 0.04 eV at worst."], "outcome": "The top is a saddle that was converged on DFT's forces, with a negative curvature along its mode. DFT relaxations from its two sides gave the structures before and after it. Those could stop at 0.05 eV/Å, so either may be a shelf and no true minimum.", "top_above_the_reactants_eV": {"covered": {"rev-vdW-DF2": 0.21, "r²SCAN+rVV10": 0.18, "optB88-vdW": 0.18, "RPBE": 0.21, "range": "0.03 eV, 15% of their mean size (0.03 eV without RPBE)"}, "clean": {"rev-vdW-DF2": 0.04, "r²SCAN+rVV10": 0.05, "optB88-vdW": 0.01, "RPBE": 0.01}}, "top_above_the_free_molecule_eV": {"covered": {"rev-vdW-DF2": -3.83, "r²SCAN+rVV10": -4.3, "optB88-vdW": -3.81, "RPBE": -2.31, "range": "1.99 eV, 56% of their mean size (0.49 eV without RPBE)", "signs": "agree"}, "clean": {"rev-vdW-DF2": -4.34, "r²SCAN+rVV10": -4.88, "optB88-vdW": -4.27, "RPBE": -2.62}}, "rise_of_the_top_from_the_clean_face_eV": {"rev-vdW-DF2": 0.51, "r²SCAN+rVV10": 0.58, "optB88-vdW": 0.47, "RPBE": 0.31, "range": "0.27 eV, 58% of their mean size (0.11 eV without RPBE)", "signs": "agree"}, "rates": {"about": "By transition-state theory, at kT/h over the highest in free energy of the top and the two sides, with no tunnelling, diffusion or count of equivalent paths. Where two fragments meet, a constant is per site, and is to be multiplied by both coverages. The adsorbate's atoms vibrate harmonically on a rigid slab, with imaginary modes and those under 50 cm⁻¹ raised to that, which understates the entropy of what is loosely bound. They leave out the layer's own vibrations and the entropy of its arrangements. The products apart have no energy here, so no rise to them is counted.", "°C": [200, 300, 400], "forward": {"rev-vdW-DF2_zero_point_change_to_the_top_eV": -0.01, "rev-vdW-DF2_prefactor_over_the_top_at_300_°C_per_s": "7.4e+12", "log10_rate_constant_per_s": {"rev-vdW-DF2": [10.7, 11.1, 11.4], "r²SCAN+rVV10": [11.0, 11.4, 11.6], "optB88-vdW": [11.0, 11.4, 11.6], "RPBE": [10.7, 11.1, 11.4], "range": [0.3, 0.3, 0.2], "range_without_RPBE": [0.3, 0.3, 0.2]}}, "from_the_gas": {"about": "Of an ideal gas that is trapped at every collision, and then either leaves or takes this step, on 15 sites a nm².", "collisions_per_site_and_s_at_10_Pa": [5800.0, 5300.0, 4900.0], "log10_chance_per_collision": {"rev-vdW-DF2": [0.0, 0.0, 0.0], "r²SCAN+rVV10": [0.0, 0.0, 0.0], "optB88-vdW": [0.0, 0.0, 0.0], "RPBE": [0.0, 0.0, 0.0], "range": [0.0, 0.0, 0.0], "range_without_RPBE": [0.0, 0.0, 0.0]}}}, "in_rev-vdW-DF2": {"apart": {"RhCl(CO)2*": "Rh to 1 B and 3 Rh; C to 1 Rh (×2); Cl to 2 Rh"}, "along_the_path": {"before": {"eV_against_the_top_on_the_structures_mesh": -0.11, "parting_Rh1–C4_Å": 2.08, "bonded": "Rh to 1 B and 3 Rh; C to 1 Rh (×2); Cl to 2 Rh"}, "top": {"eV_against_the_top_on_the_structures_mesh": 0.0, "parting_Rh1–C4_Å": 2.65, "bonded": "Rh to 1 B and 3 Rh; C to 1 Rh (×2); Cl to 2 Rh"}, "after": {"eV_against_the_top_on_the_structures_mesh": -0.35, "parting_Rh1–C4_Å": 3.74, "bonded": "Rh to 1 B and 3 Rh; C to 1 Rh; C to 2 Rh; Cl to 2 Rh"}}, "at_the_top": {"bonds_to_the_slab_Å": {"Rh1–B(l)": [1.99], "Rh1–Rh(s)": [2.7, 2.75, 2.88], "C2–Rh(s)": [2.01], "C4–Rh(s)": [1.86], "Cl6–Rh(s)": [2.58, 2.66]}, "own_bonds_Å": {"Rh1–C2": 1.97, "C2–O3": 1.18, "C4–O5": 1.16, "Rh1–Cl6": 2.4}, "bader_charge_e": -0.7, "bader_charges_e": {"Rh1": 0.2, "C2": 0.81, "O3": -1.08, "C4": 0.93, "O5": -1.09, "Cl6": -0.47}, "work_function_eV": {"the_layer_alone": 5.19, "with_it": 5.55}, "wavenumbers_cm-1": "82i 45 59 68 89 103 155 184 209 254 265 391 395 418 426 462 1819 1955", "structure_Å": "Rh1 0.00 0.00 1.70; C2 -1.95 -0.15 1.94; O3 -2.63 -0.07 2.89; C4 0.03 -2.65 1.69; O5 -0.05 -3.11 2.75; Cl6 2.26 0.60 2.27; Rh(s) 1.47 1.87 0.07; Rh(s) 0.17 -2.09 -0.08; Rh(s) -2.00 -0.40 -0.06; B(l) 0.12 0.16 -0.28; Rh(s) 3.50 -0.03 0.11"}}, "doubts": ["Some of these results are doubtful; see the notes after them."], "notes_on_the_results": {"doubts": ["On PET-MAD 36 of 112 starts of RhCl(CO)2* broke up, so it may split as it lands. Its state is only the lowest that stayed whole.", "In rev-vdW-DF2 2 of 5 starts of RhCl(CO)2* on the clean face didn't stay as they were. The lowest of those became Rh(CO)2* + Cl*, 0.30 eV below the given state, which may be short-lived.", "On PET-MAD 28 of 112 starts of RhCl(CO)2* on the clean face broke up, so it may split as it lands. Its state is only the lowest that stayed whole."]}, "run_times": ["a search for a fragment's layers with the learned potential PET-MAD (97 atoms): 4,499 s on 16 vCPUs (AMD EPYC).", "anneals by molecular dynamics, and relaxations with a learned potential, and not DFT (83 atoms): 64 s on one shared H100.", "relaxations with a learned potential, and not DFT (83 atoms): 1 s on one shared H100.", "rev-vdW-DF2 relaxation of a slab in our DFT code, 5 runs (83 atoms): 90 to 154 s each on 16 vCPUs (AMD EPYC, Intel Xeon).", "rev-vdW-DF2 single point on a slab in our DFT code, with a search for lower electronic states, 3 runs (83 to 89 atoms): 66 to 985 s each on 16 vCPUs (AMD EPYC, Intel Xeon).", "a search for a fragment's poses with the learned potential PET-MAD (89 atoms): 1,598 s on 16 vCPUs (AMD EPYC).", "a search for a step's saddles with the learned potential PET-MAD (89 atoms): 941 s on 16 vCPUs (AMD EPYC).", "rev-vdW-DF2 search for a saddle and its ends in our DFT code, with the learned potential PET-MAD choosing the steps (89 atoms): 2,495 s on 16 vCPUs (AMD EPYC).", "r²SCAN+rVV10 single point on a slab in our DFT code, with a search for lower electronic states, 2 runs (83 to 89 atoms): 211 to 277 s each on 16 vCPUs (AMD EPYC, Intel Xeon).", "optB88-vdW single point on a slab in our DFT code, with a search for lower electronic states, 2 runs (83 to 89 atoms): 74 to 149 s each on 16 vCPUs (AMD EPYC, Intel Xeon).", "RPBE single point on a slab in our DFT code, with a search for lower electronic states, 2 runs (83 to 89 atoms): 69 to 71 s each on 16 vCPUs (AMD EPYC, Intel Xeon).", "rev-vdW-DF2 force constants of an adsorbate by finite differences in our DFT code (89 atoms): 2,230 s on 16 vCPUs (Intel Xeon)."]}